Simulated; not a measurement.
{"formula": "PrTm3S6", "space_group": "P2_1/m", "property": "refractive index and optical absorption", "method": {"name": "r²SCAN by independent particles, moved to HSE06's gap, without excitons, local fields, phonons or spin–orbit coupling", "program": "our DFT code"}, "notes": ["The 4f electrons of Pr and Tm are held in the core, so every transition from or to them is missing, and the real crystal can absorb light below these onsets.", "The onsets share the error of HSE06's gap. In our tests on six semiconductors with 4f electrons in the core, HSE06's gap was narrower than the measured one, mostly an edge of absorption, by 0.35 eV on average and by up to 0.6.", "The remaining notes are on the crystal's structure and ground state.", "Pr and Tm are calculated as trivalent, with their 4f electrons held in the core, so those moments and levels are left out. Their PAW files are pslibrary's, regenerated with an added f projector that was set by agreement with VASP.", "Tm's empty 4f level may really lie below the conduction band, and narrow the gap.", "The gap in r²SCAN is typically 20 to 30% too narrow, by our tests."], "caution": "Some of these results are doubtful; see the notes after them.", "values": {"refractive_index_at_long_wavelengths": 2.49, "electronic_permittivity": 6.22, "refractive_index_at_589_nm": 2.66, "refractive_index_at_589_nm_by_polarisation": {"at 10° from a": 2.64, "along b": 2.67, "at 29° from c": 2.68}, "birefringence_at_long_wavelengths": 0.023, "birefringence_at_589_nm": 0.034, "abbe_number": null, "onset_of_direct_absorption_at_1_per_μm_eV": 2.47, "onset_above_band_gap_eV": 0.69, "onset_of_direct_absorption_at_10_per_μm_eV": 3.89, "direct_absorption_at_589_nm_per_μm": 0.055, "efficiency_of_an_ideal_solar_cell_0.5_μm_thick_by_direct_absorption_percent": 10.2}, "structure": {"cell": {"a": 10.973, "b": 3.949, "c": 11.239, "beta": 108.91}, "sites": [["Pr", "2e", 0.0505, 0.25, 0.1965], ["Tm", "2e", 0.1616, 0.25, 0.5877], ["Tm", "2e", 0.4436, 0.25, 0.3333], ["Tm", "2e", 0.6792, 0.25, 0.0015], ["S", "2e", 0.121, 0.25, 0.9638], ["S", "2e", 0.3933, 0.25, 0.5571], ["S", "2e", 0.4777, 0.25, 0.1115], ["S", "2e", 0.731, 0.25, 0.7706], ["S", "2e", 0.8009, 0.25, 0.2514], ["S", "2e", 0.9182, 0.25, 0.5914]], "relaxed_in": "r²SCAN", "starting_structure": "a calculated one from the Materials Project"}, "ground_state": {"method": "r²SCAN", "program": "our DFT code", "energy_above_hull_meV_per_atom": 0, "magnetic_order_without_4f_moments": "none"}, "notes_on_the_results": {"notes": ["Every transition is moved up by 0.47 eV, which makes the least direct gap 1.77 eV, as in HSE06. That is also its band gap.", "The transition across r²SCAN's least direct gap, at Γ, is forbidden or nearly so: its Kane energy 2|p|²/m is under 0.01 eV. The first transition at that point whose mean Kane energy is 1 eV or more lies 1.45 eV higher.", "Direct absorption that is under 1 per μm, but can still matter in a thick piece, begins at the least direct gap of 1.77 eV.", "Some polarisation reaches 1 per μm at 2.32 eV, and at 2.60 eV all of them do, a spread of 0.27 eV. The first polarisation lies at 24° from c and the last along b, 90° apart.", "Up to 9 eV, the mean ε₂, smoothed, has a peak of 9.6 at 5.6 eV.", "Light of 589 nm lies above the direct gap, so the index there is the real part of a complex one, which we haven't tested and which can change fast with the wavelength. The mean index rises by 0.1552 from 656 to 486 nm, for an Abbe number of 10.7, which doesn't count, since the crystal absorbs at or near those wavelengths.", "Sunlight (AM1.5G) offers 20.3 mA/cm² above the band gap of 1.77 eV, of which a film 500 nm thick on a mirror, with no reflection at its front, absorbs 7.6. With only the radiative loss of a perfect absorber with that gap, a film's efficiency would be 10.2%."], "on_the_method": {"known_error": "We have no test with 4f electrons held in the core, and in our tests on 54 other crystals with direct gaps over 1.2 eV, it missed the refractive index measured below the gap by 3% on average."}}, "run_times": {"this_property": ["Our DFT code, HSE06 single point with band energies (20 atoms, 48 k-points, bands at 2 k-points): 3.6 min on 32 vCPUs (AMD EPYC).", "Our DFT code, r²SCAN single point with independent-particle optics, 2 runs (20 atoms, 48 k-points): 27 s (1 k-point for the optics, 70 empty bands) and 13 min (126 empty bands) on 4 vCPUs (AMD EPYC).", "Together these used 2.8 vCPU-hours."]}}